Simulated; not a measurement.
{"formula": "Ca10Ge16B6O51", "space_group": "Pba2", "property": "relaxed structure and ground state", "method": {"name": "revPBE+D3", "program": "dft", "in_general": "The crystal is relaxed with density functional theory in a plane-wave PAW code, using revPBE+D3, with spin. That is revPBE, a GGA functional, with the D3(BJ) correction for dispersion forces. DFT starts from a learned potential's guess (PET-MAD or PET-OMat) where that lies near the starting structure, and from the starting structure too where the guess goes far. A few collinear magnetic orders are tried wherever a moment survives, and the relaxation keeps the starting symmetry unless such an order lowers it. All this is at 0 K, for perfectly ordered crystals, without zero-point energy, spin–orbit coupling or a Hubbard U."}, "structure": {"cell": {"a": 15.202, "b": 26.507, "c": 4.748}, "sites": [["Ca", "4c", 0.0062, 0.0987, -0.0046], ["Ca", "4c", 0.1155, 0.7957, 0.0113], ["Ca", "4c", 0.1384, 0.6466, 1], ["Ca", "4c", 0.1472, 0.2233, 0.0124], ["Ca", "4c", 0.2444, 0.9243, 0.0305], ["Ge", "4c", 0.0085, 0.7155, 0.5124], ["Ge", "4c", 0.0411, 0.4228, 0.5197], ["Ge", "4c", 0.081, 0.3466, 0.02], ["Ge", "4c", 0.1071, 0.9943, 0.512], ["Ge", "4c", 0.1464, 0.5253, 0.5164], ["Ge", "4c", 0.189, 0.1297, 0.5195], ["Ge", "4c", 0.2155, 0.0494, 0.0192], ["Ge", "4c", 0.2153, 0.3232, 0.5243], ["B", "4c", 0.0201, 0.1782, 0.4799], ["B", "4c", 0.1229, 0.8811, 0.4889], ["B", "4c", 0.2, 0.7231, 0.5514], ["O", "2a", 0, 0, 0.6852], ["O", "4c", 0.0006, 0.3823, 0.7893], ["O", "4c", 0.0052, 0.2282, 0.3208], ["O", "4c", 0.0179, 0.6673, 0.2558], ["O", "4c", 0.0253, 0.1814, 0.773], ["O", "4c", 0.0486, 0.8546, 0.3597], ["O", "4c", 0.0563, 0.5555, 0.3438], ["O", "4c", 0.0694, 0.2885, 0.7865], ["O", "4c", 0.1038, 0.159, 0.3286], ["O", "4c", 0.1053, 0.4705, 0.6932], ["O", "4c", 0.1131, 0.4015, 0.2495], ["O", "4c", 0.1105, 0.7185, 0.7], ["O", "4c", 0.1101, 0.0418, 0.2476], ["O", "4c", 0.1157, 0.9348, 0.3409], ["O", "4c", 0.1287, 0.8821, 0.7819], ["O", "4c", 0.1435, 0.0913, 0.7876], ["O", "4c", 0.1471, 0.301, 0.2507], ["O", "4c", 0.1771, 0.365, 0.7875], ["O", "4c", 0.1855, 0.9932, 0.7892], ["O", "4c", 0.1863, 0.5663, 0.7852], ["O", "4c", 0.2, 0.7228, 0.2602], ["O", "4c", 0.2022, 0.8572, 0.3371], ["O", "4c", 0.2214, 0.5037, 0.2524], ["O", "4c", 0.2382, 0.77, 0.7005], ["O", "4c", 0.2439, 0.6036, 0.252], ["O", "4c", 0.2481, 0.1787, 0.6975]], "relaxed_in": "revPBE+D3", "starting_structure": "a measured one from the Crystallography Open Database", "before_relaxation": {"space_group": "Pba2", "cell": {"a": 15.119, "b": 26.338, "c": 4.714}, "sites": [["Ca", "4c", 0.0071, 0.0986, 0], ["Ca", "4c", 0.1161, 0.7956, 0.0095], ["Ca", "4c", 0.138, 0.6457, 0.9988], ["Ca", "4c", 0.1468, 0.2235, 0.0119], ["Ca", "4c", 0.2459, 0.9247, 0.0261], ["Ge", "4c", 0.0088, 0.7155, 0.5107], ["Ge", "4c", 0.0412, 0.4223, 0.517], ["Ge", "4c", 0.0807, 0.3461, 0.018], ["Ge", "4c", 0.1074, 0.9942, 0.511], ["Ge", "4c", 0.147, 0.5252, 0.5138], ["Ge", "4c", 0.1885, 0.1293, 0.5162], ["Ge", "4c", 0.2154, 0.0493, 0.0168], ["Ge", "4c", 0.2147, 0.3232, 0.5212], ["B", "4c", 0.0198, 0.1785, 0.4807], ["B", "4c", 0.1249, 0.8808, 0.4898], ["B", "4c", 0.2007, 0.7227, 0.5388], ["O", "2a", 0, 0, 0.6728], ["O", "4c", 0.0018, 0.3822, 0.7872], ["O", "4c", 0.0064, 0.2285, 0.3211], ["O", "4c", 0.0176, 0.6677, 0.2529], ["O", "4c", 0.0253, 0.1812, 0.7718], ["O", "4c", 0.0499, 0.854, 0.3587], ["O", "4c", 0.057, 0.5561, 0.3537], ["O", "4c", 0.0675, 0.2891, 0.7823], ["O", "4c", 0.1031, 0.158, 0.3273], ["O", "4c", 0.1071, 0.47, 0.6805], ["O", "4c", 0.1112, 0.4007, 0.2461], ["O", "4c", 0.1114, 0.7183, 0.6914], ["O", "4c", 0.1118, 0.0413, 0.2458], ["O", "4c", 0.1161, 0.9351, 0.3399], ["O", "4c", 0.1291, 0.8822, 0.7827], ["O", "4c", 0.1448, 0.0909, 0.7845], ["O", "4c", 0.1466, 0.3016, 0.2507], ["O", "4c", 0.1763, 0.3639, 0.7859], ["O", "4c", 0.1844, 0.9942, 0.7861], ["O", "4c", 0.1877, 0.5651, 0.7825], ["O", "4c", 0.2009, 0.7224, 0.2555], ["O", "4c", 0.2032, 0.8576, 0.3379], ["O", "4c", 0.2208, 0.5046, 0.2487], ["O", "4c", 0.2399, 0.7699, 0.6934], ["O", "4c", 0.2451, 0.6028, 0.2493], ["O", "4c", 0.2478, 0.1779, 0.6922]]}}, "values": {"volume_Å3_per_atom": 11.53, "density_g_per_cm3": 4.24, "formation_energy_eV_per_atom": -2.214, "band_gap_eV": 3.02, "least_direct_gap_eV": 3.1, "magnetic_order": "none"}, "measured": ["The calculation began from the structure of COD 4326211 (Inorganic Chemistry, 2011, doi:10.1021/ic2008254)."], "notes_on_the_results": {"notes": ["Relaxed Ca₁₀Ge₁₆B₆O₅₁: space group Pba2, 166 atoms in the primitive cell, 11.53 Å³ per atom, 4.24 g/cm³", "Neighbours: Ca1 has 8 O at 2.28 to 3.00 Å [1 more O at 3.37 Å]. Ca2 has 8 O at 2.43 to 2.61 Å. Ca3 has 7 O at 2.26 to 2.55 Å [1 more O at 3.17 Å]. Ca4 has 8 O at 2.35 to 2.61 Å. Ca5 has 8 O (7 at 2.29 to 2.48 and 1 at 3.05 Å). Ge1, Ge2, Ge4, Ge5, Ge6 and Ge8 have 4 O at 1.76 to 1.83 Å [GeO₄ tetrahedron, angles 102 to 123°]. Ge3 and Ge7 have 6 O at 1.88 to 1.94 Å [GeO₆ octahedron, angles 83 to 97°]. B1, B2 and B3 have 4 O at 1.38 to 1.59 Å. O1 has 2 Ge at 1.83 Å (127° apart) and 2 Ca at 3.00 Å. O2, O4, O8, O11, O13, O16, O17, O18, O19, O20, O23 and O25 have 2 Ge at 1.76 to 1.94 Å (119 to 125° apart) and 1 Ca at 2.26 to 2.49 Å. O3, O12, O14, O22, O24 and O26 have 1 B at 1.54 to 1.59 Å, 1 Ge at 1.76 to 1.79 Å (B–O–Ge 120 to 127°) and 2 Ca at 2.39 to 2.63 Å. O5, O15 and O21 have 1 B at 1.38 to 1.40 Å and 3 Ca at 2.34 to 2.60 Å. O6 has 2 B at 1.47 Å (132° apart) and 2 Ca at 2.28 and 2.49 Å. O7 has 2 Ge at 1.79 Å (124° apart). O9 has 1 B at 1.55 Å, 1 Ge at 1.76 Å (B–O–Ge 121°) and 2 Ca at 2.36 and 2.69 Å. O10 has 2 Ge at 1.79 and 1.80 Å (123° apart) and 1 Ca at 3.05 Å. The shortest Ca–B distance is 3.08 Å, Ge–Ge 3.16 Å, Ca–Ge 3.34 Å and Ca–Ca 3.36 Å.", "Formation energy: −2.214 eV per atom, from fcc Ca (space group Fm-3m), Ge (space group Fd-3m), α-rhombohedral B (space group R-3m) and O₂ molecules.", "Magnetism: no moments survive from a start with parallel spins.", "Band gap (revPBE+D3): 3.02 eV, indirect, from the zone-boundary point k = (0, 0, 0.5) to Γ. The least direct gap is 3.10 eV, at Γ. Here k is in the reciprocal axes of the conventional cell."]}, "run_times": {"this_calculation": ["The learned potential PET-MAD, first guess at the structure, which DFT may not use (166 atoms): 63 s on 4 vCPUs (Intel Xeon).", "revPBE+D3 single point, 2 runs (166 atoms): 2.2 min (24 k-points) and 3.2 min (8 k-points, spin-polarised) on 16 vCPUs (AMD EPYC).", "revPBE+D3 relaxation (166 atoms, 8 k-points, 7 steps): 9.0 min on 16 vCPUs (Intel Xeon).", "revPBE+D3 single point with band energies, 2 runs (166 atoms, 8 k-points): 4.8 min (bands at 23 k-points) and 5.8 min (bands at 27 k-points) on 16 vCPUs.", "s-dftd3, D3 dispersion energies at several volumes (166 atoms): 2 s on 4 vCPUs (Intel Xeon).", "Together these used 6.7 vCPU-hours."]}}